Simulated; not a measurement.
{"formula": "Y2Hf2O5S2", "space_group": "I4/mmm", "property": "spin–orbit splittings at the band edges", "method": {"name": "r²SCAN with spin–orbit coupling", "program": "dft", "known_error": "In our tests on 11 semiconductors with no atom heavier than tellurium, r²SCAN's split-off energies were typically 5% under the measured ones (in Carrier and Wei, arXiv:cond-mat/0403409), while its gaps are usually too narrow, and its spin splittings have had only one test against measurement (Sakano et al., arXiv:1205.3005)."}, "notes": ["The bands, and so the gap, were made self-consistent with spin–orbit coupling, with no atom moved.", "The crystal has an inversion, which with time reversal keeps every level twofold, so no band's spins are split.", "Coordinates of k are in the reciprocal axes of the conventional cell.", "The remaining notes are on the crystal's structure and ground state.", "The gap in r²SCAN is typically 20 to 30% too narrow, by our tests."], "values": {"r²SCAN_gap_without_the_coupling_eV": 2.98, "r²SCAN_gap_with_the_coupling_eV": 2.94, "valence_top_at": "Γ", "conduction_bottom_at": "zone-boundary point k = (0, 0, 1)", "valence_spin_splitting_meV": 0, "valence_spin_splitting_coefficient_α_eV_Å": 0, "conduction_spin_splitting_meV": 0, "conduction_spin_splitting_coefficient_α_eV_Å": 0}, "structure": {"cell": {"a": 3.91, "c": 23.669}, "sites": [["Y", "4e", 0, 0, 0.328], ["Hf", "4e", 0, 0, 0.0821], ["O", "2a", 0, 0, 0], ["O", "8g", 0, 0.5, 0.1071], ["S", "4e", 0, 0, 0.2073]], "relaxed_in": "r²SCAN", "starting_structure": "a calculated one from the Alexandria database"}, "ground_state": {"method": "r²SCAN", "program": "dft", "energy_above_hull_meV_per_atom": 26, "magnetic_order": "none"}, "notes_on_the_results": {"notes": ["Without the coupling, the conduction edge at the zone-boundary point k = (0, 0, 1) has three levels within 266 meV. With it, the second pair of levels there lies 246 meV higher than the first, and the third 268 meV higher. The closest fit to one threefold level has a split-off energy of under 1 meV. That doesn't count as a value, since unrelated levels can fit so small an energy by chance.", "Without the coupling, the valence edge isn't a threefold level that lies clear of the other bands, so it gets no split-off energy."]}, "run_times": {"this_property": ["r²SCAN+SOC single point with band energies (11 atoms, 49 k-points, with a search for the band edges over many further k-points): 12 s on 16 vCPUs (AMD EPYC)."]}}